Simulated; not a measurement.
{"formula": "KNiBr4", "space_group": "P-1", "property": "band gap", "method": {"name": "HSE06, without phonons or spin–orbit coupling", "program": "dft", "known_error": "In our tests on 44 magnetic insulators of 3d metals, HSE06 missed the measured gap, mostly an edge of absorption, by 0.7 eV on average, and was usually too wide."}, "notes": ["The least direct gap is taken within one spin.", "HSE06 can hold up moments and open a false gap in a compound that is really a metal, as many with one d electron or a mixed valence are.", "Coordinates of k are in the reciprocal axes of the conventional cell.", "The remaining notes are on the crystal's structure and ground state.", "r²SCAN+U+rVV10 can choose the wrong magnetic order, or give one to a crystal that really has none.", "With a U, an order of the d orbitals can distort a crystal far more than it really does."], "caution": "The crystal's structure or ground state is in some doubt; see the notes after the results.", "values": {"band_gap_eV": 0.24, "gap_type": "indirect", "valence_top_at": "zone-boundary point k = (0.5, 0, −0.5)", "conduction_bottom_at": "zone-boundary point k = (0.5, −0.5, 0)", "least_direct_gap_eV": 0.33, "least_direct_gap_at": "zone-boundary point k = (0.5, 0, −0.5)", "sizes_of_the_largest_moments_within_atomic_spheres_μB": {"Ni": 1.47, "Br": 0.25}}, "structure": {"cell": {"a": 6.1, "b": 7.472, "c": 8.186, "alpha": 104.36, "beta": 95.94, "gamma": 109.29}, "sites": [["K", "2i", 0.2131, 0.1583, 0.3726], ["Ni", "2i", 0.3012, 0.5939, 0.1119], ["Br", "2i", 0.0219, 0.7424, 0.0219], ["Br", "2i", 0.1712, 0.6042, 0.4056], ["Br", "2i", 0.4111, 0.073, 0.7336], ["Br", "2i", 0.4394, 0.5789, 0.8249]], "relaxed_in": "r²SCAN+U+rVV10 (U = 2.4 eV on Ni)", "starting_structure": "a calculated one from the Alexandria database"}, "ground_state": {"method": "r²SCAN+U+rVV10", "program": "dft", "energy_above_hull_meV_per_atom": 123, "band_gap_eV": 0.0, "magnetic_order": "ferromagnetic", "kind_of_order_is_decided_in_this_method": false}, "notes_on_the_results": {"notes": ["Both edges belong to the majority spin.", "The remaining notes are on the crystal's structure and ground state.", "The crystal's relaxation began in space group C2/c with 12 atoms in the primitive cell, and didn't keep that symmetry.", "The magnetic order is undecided, since the lowest states are too close to rank with confidence.", "The crystal comes out as a metal with its U, which suits insulators: a U favours moments, and an order of charges or orbitals that would open a gap can be missed."]}, "run_times": {"this_property": ["HSE06 single point with band energies, 3 runs (12 atoms, 60 k-points, spin-polarised): from 28 s (bands at 10 k-points) to 44 s (bands at 7 k-points) on 32 vCPUs, summing to 1.7 min.", "PBEsol+U single point, 2 runs (12 atoms, 12 k-points, spin-polarised): 4 s each on 4 vCPUs (AMD EPYC).", "PBEsol+U search for the lowest filling of the orbitals (12 atoms, 12 k-points, spin-polarised, light settings): 5 s on 4 vCPUs (AMD EPYC).", "Together these used 56 vCPU-minutes."]}}